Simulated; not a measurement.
{"material": "amorphous SiO₂/largely crystalline HfO₂ with an oxide layer of 50% Ba and 50% Bi", "family": "dipole layers between amorphous silica and largely crystalline hafnia", "design": {"dopant": "Ba", "codopant": "Bi", "share": 50}, "added_cations_1e14_per_cm2": {"Ba": 3.63, "Bi": 3.63}, "method": "Learned potentials made this structure. NEP89 quenched the two films, and PET-MAD relaxed them, and then, with every mass set to 25 u, melted the middle of the stack at 5000 K, held it at 3200 K for 4.5 ps, cooled it to 1400 K in 9 ps and then to 100 K, and relaxed it. r²SCAN at 500 eV (PAW, Γ point, dipole correction) then relaxed it for up to 12 steps, towards 0.12 eV/Å. Atoms tagged 0 stayed where the potentials put them, and those tagged 2 moved as one body. The undoped stacks' and crystalline oxides' values were calculated beforehand in the DFT code, with the same PAW files. A threshold shift is the vacuum step of a blank, which is the same stack with a layer of HfO₂, less this stack's.", "check_against_measurements": "This method missed its check: for six elements, differences between mean shifts were 0.32 V off, where 0.25 was allowed and predicting no change gives 0.44. That supports a large change's direction, and not its size. The other quantities are unchecked. No measured shift was compared for Ba. No measured shift was compared for Bi.", "limits": "There is no silicon channel, gate metal or fixed charge, and the layer was put at the interface by hand. The potentials have no explicit long-range electrostatics. PET-MAD's energies favour large dipoles more than r²SCAN's do, so it probably exaggerates differences between layers. The slab's free faces can set its gap. The melt's height is fixed by an assumed volume for each oxide, which the added thickness mostly repeats.", "note": "This is one small glass. Its step scatters from glass to glass by 0.6 to 1.2 V, depending on the layer, so only the mean of many is a prediction. A state's shares are as the DFT code divides it among the atoms, and another division would give other shares.", "zero_of_the_shifts": "The blank only adds HfO₂ to HfO₂, which should shift nothing, yet its vacuum step lies 0.26 ± 0.05 V from that of the stack with no layer, for an unknown cause. So the zero of these shifts is unsure by about that much, and those from the blank were mostly more negative than the measured ones.", "threshold_shift_of_all_cells_V": {"mean": -1.156, "standard_error": 0.077, "cells": 127, "mean_from_the_stack_with_no_layer": -0.893}, "r2SCAN": {"vacuum_step_hafnia_less_silica_eV": -0.058, "slab_gap_eV": 3.436, "highest_filled_state_shares": {"Si": 0.0, "O": 0.95, "Hf": 0.04, "Ba": 0.0, "Bi": 0.0}, "lowest_empty_state_shares": {"Si": 0.03, "O": 0.51, "Hf": 0.02, "Ba": 0.06, "Bi": 0.39}, "threshold_shift_V": -1.725, "largest_force_left_eV_per_angstrom": 0.586, "dopants": {"Ba": {"effective_coordination_number": 5.07, "oxygen_bond_angstrom": 2.669, "share_of_its_oxygens_on_Si": 0.37, "share_of_its_oxygens_on_Hf": 0.68}, "Bi": {"effective_coordination_number": 3.25, "oxygen_bond_angstrom": 2.175, "share_of_its_oxygens_on_Si": 0.1, "share_of_its_oxygens_on_Hf": 0.7}}, "Si_O_Si_bridges": 45, "oxygens_on_one_Si": 6, "O_O_bonds": 0}, "structure_from_the_learned_potentials": {"cell_angstrom": [10.5, 10.5, 30.0], "elements": "Si Si Si O O Si O Si O O O O O Si O Si O Si O O O Si O O Si O O O O O Si Si Si O Si Si O Si O O O O Si O Si O O O O O Si Si O O O Si Si O O O Si O O Si O O O O O O O O O O Hf O Hf Hf Hf O O Hf O O O O O O Hf Hf O Hf Hf O O Hf Hf O O Hf Hf Hf O O O Hf O Hf O Hf Hf O O O O O Hf O O Hf O O O O O O O O O O Hf O O O O O Hf O O Hf O O O Hf Ba O O Ba O O Bi Ba O O O Bi O O O Ba Bi Bi", "tags": "011111111000010101011101111100100011001111100111110000000001000010010111211122221121122112212122121221212111221211121122111121211211222121222221111111111111111111", "positions_angstrom": [[6.223, 4.49, 6.655], [6.23, 4.385, 9.731], [8.468, 2.545, 10.516], [4.375, 3.372, 12.792], [8.854, 7.403, 13.396], [1.74, 5.821, 10.371], [1.154, 4.855, 9.26], [10.075, 7.811, 14.455], [7.839, 4.988, 16.401], [4.187, 0.811, 6.004], [7.568, 8.087, 6.106], [6.368, 3.982, 8.183], [7.666, 4.291, 5.907], [4.842, 7.545, 12.432], [9.73, 7.758, 7.587], [5.586, 2.694, 13.824], [4.166, 2.169, 8.198], [7.42, 0.668, 12.262], [9.373, 4.705, 7.841], [8.632, 1.763, 11.949], [6.214, 1.408, 13.0], [2.011, 8.828, 13.075], [4.89, 8.663, 6.459], [9.716, 1.866, 15.433], [7.708, 8.28, 12.666], [6.835, 5.838, 10.041], [7.7, 7.977, 11.07], [6.981, 0.097, 10.826], [3.679, 10.112, 8.298], [10.27, 10.38, 7.315], [7.506, 0.205, 9.3], [9.988, 9.17, 8.329], [6.169, 7.696, 6.915], [6.127, 0.39, 8.48], [6.528, 7.414, 10.075], [4.094, 4.655, 11.828], [9.416, 6.224, 5.558], [9.2, 7.764, 6.052], [9.759, 3.493, 10.286], [2.486, 4.887, 11.513], [3.582, 8.316, 13.098], [0.569, 6.918, 10.809], [1.506, 8.17, 10.204], [8.571, 9.499, 9.006], [10.389, 3.931, 8.854], [5.141, 7.805, 10.86], [8.418, 1.558, 9.245], [7.095, 3.362, 10.639], [2.693, 7.07, 9.826], [7.945, 9.852, 13.035], [9.216, 4.729, 6.211], [3.746, 9.859, 6.678], [6.428, 7.874, 8.538], [5.076, 3.48, 6.049], [2.205, 9.547, 6.137], [0.645, 10.102, 5.981], [0.906, 2.618, 6.312], [0.977, 9.071, 8.949], [0.717, 1.18, 5.51], [4.733, 4.402, 10.365], [3.995, 2.358, 6.578], [5.842, 6.102, 6.617], [2.51, 2.918, 6.186], [4.596, 0.791, 8.961], [4.292, 0.932, 10.501], [0.59, 2.769, 7.932], [10.373, 3.712, 5.635], [1.776, 9.169, 11.465], [10.183, 8.895, 5.286], [4.706, 4.573, 17.178], [6.72, 3.797, 14.086], [4.612, 5.95, 12.635], [9.788, 4.634, 22.891], [10.096, 6.69, 15.625], [0.541, 0.416, 15.561], [1.063, 9.845, 17.142], [1.039, 0.499, 23.184], [6.288, 8.407, 24.281], [2.784, 3.161, 24.284], [6.288, 9.881, 22.892], [6.532, 3.583, 19.387], [9.96, 2.04, 20.586], [6.288, 1.909, 22.699], [1.046, 0.696, 20.966], [9.666, 8.714, 18.959], [4.536, 1.864, 24.657], [1.038, 1.869, 24.657], [4.471, 0.722, 21.022], [6.084, 2.103, 20.594], [9.788, 3.163, 24.284], [2.789, 9.884, 22.898], [9.755, 7.319, 20.557], [6.285, 3.16, 24.283], [10.235, 6.143, 18.791], [1.038, 7.117, 24.657], [9.791, 8.412, 24.286], [4.559, 9.883, 19.29], [2.788, 1.911, 22.698], [1.028, 8.46, 20.704], [4.538, 0.497, 23.183], [4.536, 5.746, 23.177], [8.025, 10.007, 19.331], [6.291, 7.158, 22.695], [4.594, 5.966, 21.022], [8.034, 1.864, 24.655], [0.983, 9.889, 19.202], [4.366, 3.269, 20.592], [2.739, 2.086, 20.505], [8.039, 7.114, 24.65], [1.037, 5.751, 23.181], [6.382, 7.378, 20.576], [1.034, 4.311, 24.71], [6.563, 7.552, 16.224], [1.014, 5.947, 21.066], [1.118, 3.259, 21.004], [4.536, 4.306, 24.705], [1.007, 4.622, 19.48], [2.793, 8.652, 18.951], [9.794, 1.914, 22.7], [2.789, 8.41, 24.284], [4.526, 8.468, 20.775], [6.234, 6.232, 18.937], [6.35, 8.835, 19.081], [8.034, 1.097, 20.932], [8.036, 4.307, 24.706], [8.094, 6.116, 21.062], [9.79, 9.884, 22.897], [8.089, 8.645, 20.882], [9.818, 0.747, 19.04], [6.287, 4.631, 22.892], [2.813, 7.311, 20.556], [4.546, 9.944, 17.157], [4.539, 7.112, 24.65], [2.787, 7.161, 22.697], [9.799, 7.163, 22.698], [6.169, 0.853, 19.065], [8.037, 5.746, 23.179], [2.806, 0.686, 18.998], [2.785, 4.634, 22.895], [8.038, 0.496, 23.184], [4.54, 9.554, 24.708], [8.036, 9.556, 24.709], [1.04, 9.56, 24.714], [4.872, 4.826, 19.238], [2.341, 7.49, 16.886], [6.206, 7.918, 13.233], [1.811, 10.204, 13.858], [9.278, 4.036, 14.342], [1.055, 7.653, 13.668], [4.871, 2.109, 15.1], [5.894, 5.486, 15.69], [2.627, 1.455, 12.039], [2.016, 1.777, 15.741], [9.794, 3.479, 19.234], [2.784, 5.91, 19.047], [3.575, 1.974, 17.032], [7.846, 10.21, 17.263], [2.386, 3.268, 18.754], [9.91, 9.309, 14.909], [8.064, 2.496, 17.526], [8.552, 6.839, 17.382], [6.295, 9.66, 16.013]]}, "structure_after_r2SCAN": {"cell_angstrom": [10.5, 10.5, 30.0], "elements": "Si Si Si O O Si O Si O O O O O Si O Si O Si O O O Si O O Si O O O O O Si Si Si O Si Si O Si O O O O Si O Si O O O O O Si Si O O O Si Si O O O Si O O Si O O O O O O O O O O Hf O Hf Hf Hf O O Hf O O O O O O Hf Hf O Hf Hf O O Hf Hf O O Hf Hf Hf O O O Hf O Hf O Hf Hf O O O O O Hf O O Hf O O O O O O O O O O Hf O O O O O Hf O O Hf O O O Hf Ba O O Ba O O Bi Ba O O O Bi O O O Ba Bi Bi", "tags": "011111111000010101011101111100100011001111100111110000000001000010010111211122221121122112212122121221212111221211121122111121211211222121222221111111111111111111", "positions_angstrom": [[6.223, 4.49, 6.655], [6.253, 4.414, 9.722], [8.448, 2.556, 10.512], [4.562, 3.434, 12.66], [8.938, 7.378, 13.371], [1.754, 5.818, 10.337], [1.173, 4.83, 9.241], [10.214, 7.514, 14.428], [7.695, 4.702, 16.495], [4.187, 0.811, 6.004], [7.568, 8.087, 6.106], [6.368, 3.982, 8.183], [7.666, 4.291, 5.907], [4.935, 7.54, 12.431], [9.73, 7.758, 7.587], [5.907, 2.959, 13.628], [4.166, 2.169, 8.198], [7.487, 0.657, 12.27], [9.373, 4.705, 7.841], [8.661, 1.764, 11.933], [6.272, 1.412, 13.042], [2.049, 8.679, 13.04], [4.89, 8.663, 6.459], [9.927, 1.682, 15.518], [7.807, 8.262, 12.662], [6.962, 5.828, 9.999], [7.779, 7.974, 11.061], [7.01, 0.084, 10.845], [3.679, 10.112, 8.298], [10.27, 10.38, 7.315], [7.503, 0.209, 9.304], [9.988, 9.17, 8.329], [6.169, 7.696, 6.915], [6.127, 0.39, 8.48], [6.612, 7.396, 10.069], [4.116, 4.71, 11.761], [9.416, 6.224, 5.558], [9.2, 7.764, 6.052], [9.707, 3.532, 10.263], [2.508, 4.943, 11.504], [3.69, 8.385, 13.046], [0.57, 6.91, 10.739], [1.531, 8.16, 10.178], [8.571, 9.499, 9.006], [10.389, 3.931, 8.854], [5.225, 7.771, 10.854], [8.419, 1.558, 9.244], [7.04, 3.319, 10.614], [2.703, 7.058, 9.765], [8.041, 9.846, 13.038], [9.216, 4.729, 6.211], [3.746, 9.859, 6.678], [6.428, 7.874, 8.538], [5.076, 3.48, 6.049], [2.205, 9.547, 6.137], [0.645, 10.102, 5.981], [0.906, 2.618, 6.312], [0.977, 9.071, 8.949], [0.717, 1.18, 5.51], [4.737, 4.559, 10.276], [3.995, 2.358, 6.578], [5.842, 6.102, 6.617], [2.51, 2.918, 6.186], [4.596, 0.791, 8.961], [4.375, 0.911, 10.507], [0.59, 2.769, 7.932], [10.373, 3.712, 5.635], [1.834, 9.106, 11.455], [10.183, 8.895, 5.286], [4.728, 4.446, 17.387], [7.093, 3.99, 13.569], [4.627, 5.97, 12.636], [10.072, 4.55, 23.011], [10.262, 6.237, 15.385], [0.709, 0.2, 15.628], [1.253, 9.866, 17.309], [1.323, 0.415, 23.304], [6.572, 8.323, 24.401], [3.068, 3.077, 24.403], [6.572, 9.797, 23.012], [6.697, 3.406, 19.429], [10.213, 1.942, 20.722], [6.571, 1.825, 22.818], [1.34, 0.599, 21.064], [10.013, 8.597, 19.088], [4.82, 1.78, 24.776], [1.322, 1.785, 24.776], [4.738, 0.608, 21.106], [6.361, 1.959, 20.708], [10.071, 3.079, 24.403], [3.073, 9.8, 23.018], [10.068, 7.186, 20.644], [6.568, 3.076, 24.403], [10.633, 6.036, 18.921], [1.322, 7.033, 24.777], [10.075, 8.328, 24.405], [4.834, 9.75, 19.372], [3.072, 1.827, 22.818], [1.33, 8.361, 20.839], [4.821, 0.413, 23.303], [4.819, 5.662, 23.296], [8.323, 9.866, 19.438], [6.575, 7.074, 22.814], [4.913, 5.883, 21.129], [8.317, 1.78, 24.774], [1.258, 9.806, 19.364], [4.596, 3.16, 20.756], [2.996, 1.96, 20.644], [8.322, 7.03, 24.77], [1.321, 5.667, 23.3], [6.654, 7.277, 20.731], [1.318, 4.227, 24.83], [6.595, 7.246, 16.361], [1.282, 5.858, 21.21], [1.394, 3.144, 21.156], [4.82, 4.222, 24.824], [1.268, 4.503, 19.649], [3.062, 8.537, 19.037], [10.078, 1.83, 22.82], [3.072, 8.326, 24.403], [4.827, 8.38, 20.878], [6.464, 6.047, 19.044], [6.636, 8.613, 19.09], [8.31, 1.004, 21.069], [8.32, 4.223, 24.826], [8.369, 6.015, 21.123], [10.074, 9.8, 23.016], [8.334, 8.544, 20.974], [10.058, 0.646, 19.183], [6.571, 4.547, 23.011], [3.092, 7.222, 20.671], [4.92, 10.078, 17.251], [4.823, 7.028, 24.77], [3.07, 7.077, 22.816], [10.082, 7.079, 22.817], [6.524, 0.653, 19.236], [8.32, 5.662, 23.299], [3.134, 0.596, 19.062], [3.068, 4.55, 23.015], [8.321, 0.412, 23.303], [4.824, 9.47, 24.828], [8.32, 9.472, 24.829], [1.324, 9.476, 24.833], [5.004, 4.662, 19.406], [1.517, 7.213, 17.203], [6.298, 7.923, 13.231], [1.788, 9.988, 13.906], [9.482, 3.962, 14.389], [1.148, 7.435, 13.518], [5.283, 2.796, 15.085], [5.755, 5.089, 15.718], [3.48, 1.015, 12.741], [2.366, 1.45, 15.701], [10.016, 3.386, 19.398], [3.059, 5.719, 19.266], [3.746, 1.839, 17.18], [8.14, 10.017, 17.342], [2.579, 3.084, 18.826], [10.178, 8.932, 15.157], [8.353, 2.315, 17.647], [8.075, 6.466, 17.661], [6.581, 9.447, 16.149]]}, "run_times": ["melt and quench of 2 cells with the learned potential PET-MAD, 64 runs (162 atoms): 2,281 to 5,493 s each on 4 vCPUs (AMD EPYC, Intel Xeon).", "r²SCAN relaxation, 128 runs (162 atoms): 98 to 1,058 s each on 16 vCPUs (AMD EPYC, Intel Xeon).", "HSE06 single point, 4 runs (162 atoms): 398 to 1,083 s each on 16 vCPUs (AMD EPYC, Intel Xeon)."]}